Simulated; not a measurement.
{"formula": "Sr4Hf3O10", "space_group": "Cmce", "property": "band gap", "method": {"name": "HSE06, without phonons or spin–orbit coupling, but for the values that name the coupling", "program": "dft"}, "notes": ["The change that spin–orbit coupling makes to the gap is from HSE06 made self-consistent with it.", "Coordinates of k are in the reciprocal axes of the conventional cell."], "caution": "The crystal's structure or ground state is in some doubt; see the notes after the results.", "structure": {"cell": {"a": 29.566, "b": 5.734, "c": 5.734}, "sites": [["Sr", "8d", 0.2943, 0, 0], ["Sr", "8d", 0.4303, 0, 0], ["Hf", "4a", 0, 0, 0], ["Hf", "8d", 0.141, 0, 0], ["O", "8d", 0.0702, 0, 0], ["O", "8d", 0.2114, 0, 0], ["O", "8f", 0, 0.195, 0.305], ["O", "16g", 0.1399, 0.2, 0.7]], "relaxed_in": "r²SCAN", "starting_structure": "a calculated one from the Alexandria database"}, "values": {"band_gap_eV": 5.76, "gap_type": "indirect", "valence_top_at": "zone-boundary point k = (1, 0, 0)", "conduction_bottom_at": "Γ", "least_direct_gap_eV": 5.79, "least_direct_gap_at": "Γ", "band_gap_with_spin_orbit_eV": 5.75, "gap_type_with_spin_orbit": "indirect, but nearly direct", "least_direct_gap_with_spin_orbit_eV": 5.77}, "ground_state": {"method": "r²SCAN", "program": "dft", "energy_above_hull_meV_per_atom": 10, "band_gap_eV": 4.81, "band_gap_with_spin_orbit_eV": 4.73, "magnetic_order": "none"}, "notes_on_the_results": {"notes": ["At their nearest, the two edges' k-points lie 0.21 Å⁻¹ apart.", "The remaining notes are on the crystal's structure and ground state.", "Learned potentials relaxed some other structures of this formula and put them higher, and DFT didn't calculate them, so one may still be lower."], "on_the_method": {"known_error": "In our tests on crystals other than halides to which it gave 4 to 6 eV, HSE06 missed 14 measured band gaps by 0.4 eV on average, nearly always too narrow, and 28 edges of absorption by as much, either way."}}, "run_times": {"this_property": ["HSE06 single point with band energies, 2 runs (34 atoms): 33 s (9 k-points, bands at 1 k-point) and 76 s (20 k-points, bands at 6 k-points) on 16 vCPUs (AMD EPYC).", "HSE06+SOC single point with band energies (34 atoms, 9 k-points, bands at 1 k-point): 8.9 min on 8 vCPUs (AMD EPYC).", "Together these used 1.7 vCPU-hours."]}}